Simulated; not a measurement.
{"formula": "Sr2TmSbO6", "space_group": "P2_1/c", "property": "phonon spectrum", "method": {"name": "harmonic phonons by finite displacements in r²SCAN", "program": "Our DFT code for the forces and phonopy 4.13 for the interpolation, with our own scripts for the force constants and sums", "known_error": "In our tests of r²SCAN on insulators without moments, the highest optical frequency at Γ, without any longitudinal shift, was typically 1.3% from the measured one (91 crystals) and the entropy at 298 K 1.2% (62), with nine in ten within about 6 and 4%, but one soft polar mode was 30% too low."}, "notes": ["The force constants are from frozen waves at 8 distinct wavevectors, on a superlattice that is at least 11 Å across.", "The LO–TO splitting is from Born charges and ε∞ found by perturbation theory in our DFT code with r²SCAN.", "The sums over the modes are given whether or not the crystal survives to each temperature, and leave out anharmonicity and thermal expansion.", "The sums also lack the part of the 4f electrons that are held in the core.", "An instability between the calculated wavevectors could be missed, as could a weak one to a uniform strain.", "The Debye temperature is that of a Debye spectrum with the same mean frequency, and can lie far from the usual one, which rests on the sound waves.", "The dispersion's lines are in the reciprocal axes of the conventional cell, and run from Γ up to the wave that doubles the primitive cell. A point with * is interpolated, which is least sure for the lowest branches, and can make a real mode imaginary. At ζ = 0 the longitudinal modes have their shift for that direction.", "Wavevectors q are in the reciprocal axes of the conventional cell.", "Our tests of these vibrations against measurement had no crystal with a partly filled 4f shell in the core.", "The values leave out spin–orbit coupling.", "The remaining notes are on the crystal's structure and ground state.", "Tm is calculated as trivalent, with its 4f electrons held in the core, so their moment and levels are left out. Its PAW file is pslibrary's, regenerated with an added f projector that was set by agreement with VASP.", "Tm's empty 4f level may really lie below the conduction band, and narrow the gap.", "The gap in r²SCAN is usually too narrow, unless a real 4f level lies inside it.", "The ground state's values with spin–orbit coupling are our DFT code's without it, plus the changes that VASP finds in r²SCAN, since our DFT code can't add it with our PAW files that hold 4f electrons in the core."], "caution": "The crystal's structure or ground state is in some doubt; see the notes after the results.", "structure": {"cell": {"a": 5.784, "b": 5.813, "c": 10.011, "beta": 125.12}, "sites": [["Sr", "4e", 0.2569, 0.0285, 0.7505], ["Tm", "2a", 0, 0, 0], ["Sb", "2d", 0.5, 0, 0.5], ["O", "4e", 0.1926, 0.016, 0.2626], ["O", "4e", 0.2664, 0.7059, 0.0363], ["O", "4e", 0.3343, 0.2286, 0.0377]], "relaxed_in": "r²SCAN", "starting_structure": "a calculated one from the Open Quantum Materials Database"}, "values": {"has_imaginary_modes": false, "highest_frequency_cm-1": 759, "optical_frequencies_at_gamma_cm-1": [90, 93, 93, 105, 111, 113, 114, 122, 130, 130, 132, 134, 134, 139, 145, 147, 159, 168, 187, 194, 196, 200, 200, 215, 221, 239, 254, 256, 269, 273, 278, 306, 324, 330, 337, 341, 350, 365, 372, 388, 396, 407, 413, 440, 458, 581, 582, 584, 610, 611, 614, 620, 621, 626, 713, 744, 759], "frequencies_at_zone_boundary_cm-1": {"q = (0, 0, 1/2)": [62, 62, 64, 64, 107, 107, 109, 109, 114, 114, 119, 119, 123, 123, 142, 142, 155, 155, 158, 158, 169, 169, 199, 199, 211, 211, 217, 217, 244, 244, 264, 264, 275, 275, 314, 314, 334, 334, 356, 356, 385, 385, 403, 403, 425, 425, 450, 450, 582, 582, 588, 588, 612, 612, 623, 623, 723, 723, 754, 754], "q = (1/2, 0, 0)": [69, 77, 81, 88, 95, 100, 100, 100, 107, 108, 117, 126, 134, 148, 149, 153, 164, 164, 169, 175, 181, 182, 185, 186, 201, 202, 204, 212, 239, 242, 245, 246, 296, 297, 317, 332, 346, 354, 359, 359, 362, 369, 382, 391, 441, 443, 459, 461, 553, 555, 559, 561, 629, 632, 635, 636, 735, 736, 753, 754], "q = (1/2, 1/2, 1/2)": [72, 72, 88, 88, 93, 93, 108, 108, 109, 109, 119, 119, 128, 128, 132, 132, 136, 136, 184, 184, 188, 188, 197, 197, 210, 210, 219, 219, 266, 266, 270, 270, 287, 287, 318, 318, 339, 339, 366, 366, 370, 370, 383, 383, 441, 441, 460, 460, 584, 584, 610, 610, 616, 616, 618, 618, 714, 714, 744, 744], "q = (0, 1/2, 1/2)": [73, 73, 89, 89, 94, 94, 102, 102, 105, 105, 125, 125, 145, 145, 167, 167, 167, 167, 181, 181, 181, 181, 190, 190, 200, 200, 200, 200, 242, 242, 264, 264, 288, 288, 319, 319, 357, 357, 367, 367, 373, 373, 386, 386, 430, 430, 444, 444, 556, 556, 562, 562, 632, 632, 638, 638, 734, 734, 754, 754], "q = (1/2, 0, 1/2)": [79, 79, 81, 81, 97, 97, 100, 100, 113, 113, 123, 123, 130, 130, 147, 147, 159, 159, 171, 171, 177, 177, 184, 184, 206, 206, 208, 208, 247, 247, 263, 263, 283, 283, 328, 328, 344, 344, 354, 354, 368, 368, 389, 389, 443, 443, 461, 461, 554, 554, 590, 590, 616, 616, 632, 632, 733, 733, 750, 750], "q = (1/2, 1/2, 0)": [83, 83, 88, 88, 98, 98, 101, 101, 107, 107, 116, 116, 132, 132, 134, 134, 175, 175, 177, 177, 183, 183, 188, 188, 207, 207, 216, 216, 250, 250, 282, 282, 297, 297, 319, 319, 341, 341, 360, 360, 373, 373, 380, 380, 448, 448, 452, 452, 567, 567, 611, 611, 615, 615, 620, 620, 733, 733, 737, 737], "q = (0, 1/2, 0)": [83, 83, 87, 87, 96, 96, 101, 101, 109, 109, 123, 123, 131, 131, 158, 158, 159, 159, 177, 177, 178, 178, 191, 191, 205, 205, 218, 218, 242, 242, 267, 267, 297, 297, 315, 315, 336, 336, 365, 365, 382, 382, 393, 393, 424, 424, 448, 448, 562, 562, 588, 588, 616, 616, 636, 636, 732, 732, 749, 749]}, "dispersion_cm-1": {"(ζ, 0, 0)": {"ζ = 0": [0, 0, 0, 90, 93, 94, 105, 111, 113, 114, 122, 130, 130, 132, 134, 138, 139, 145, 154, 159, 168, 187, 195, 199, 200, 215, 221, 239, 242, 254, 256, 269, 274, 280, 306, 325, 330, 337, 344, 365, 372, 388, 396, 407, 413, 440, 456, 458, 581, 582, 584, 610, 611, 614, 621, 623, 713, 726, 744, 759], "ζ = 1/4*": [55, 59, 82, 84, 97, 98, 104, 105, 117, 120, 121, 125, 128, 132, 137, 145, 148, 152, 161, 164, 165, 181, 186, 196, 202, 207, 218, 232, 244, 248, 250, 263, 282, 291, 320, 321, 331, 343, 347, 360, 372, 381, 388, 401, 426, 444, 456, 460, 566, 566, 573, 585, 622, 626, 626, 628, 728, 732, 744, 758], "ζ = 1/2": [69, 77, 81, 88, 95, 100, 100, 100, 107, 108, 117, 126, 134, 148, 149, 153, 164, 164, 169, 175, 181, 182, 185, 186, 201, 202, 204, 212, 239, 242, 245, 246, 296, 297, 317, 332, 346, 354, 359, 359, 362, 369, 382, 391, 441, 443, 459, 461, 553, 555, 559, 561, 629, 632, 635, 636, 735, 736, 753, 754]}, "(0, ζ, 0)": {"ζ = 0": [0, 0, 0, 90, 93, 93, 107, 111, 113, 114, 125, 130, 130, 132, 134, 134, 145, 147, 151, 159, 168, 191, 194, 196, 200, 214, 221, 238, 239, 254, 257, 269, 273, 278, 310, 324, 337, 341, 350, 365, 373, 387, 396, 407, 413, 429, 440, 462, 581, 582, 584, 610, 611, 620, 621, 626, 713, 723, 744, 759], "ζ = 1/4*": [49, 51, 77, 89, 95, 99, 105, 107, 112, 117, 121, 128, 128, 131, 134, 142, 152, 156, 163, 170, 170, 188, 192, 194, 204, 207, 220, 233, 239, 253, 260, 271, 277, 294, 310, 319, 337, 341, 353, 368, 376, 381, 401, 406, 408, 430, 443, 456, 571, 572, 582, 601, 613, 618, 629, 632, 725, 727, 741, 758], "ζ = 1/2": [83, 83, 87, 87, 96, 96, 101, 101, 109, 109, 123, 123, 131, 131, 158, 158, 159, 159, 177, 177, 178, 178, 191, 191, 205, 205, 218, 218, 242, 242, 267, 267, 297, 297, 315, 315, 336, 336, 365, 365, 382, 382, 393, 393, 424, 424, 448, 448, 562, 562, 588, 588, 616, 616, 636, 636, 732, 732, 749, 749]}, "(0, 0, ζ)": {"ζ = 0": [0, 0, 0, 90, 93, 93, 105, 111, 113, 117, 122, 130, 130, 132, 134, 139, 145, 147, 149, 159, 168, 187, 194, 200, 200, 215, 221, 239, 243, 254, 256, 269, 273, 281, 306, 325, 330, 337, 350, 365, 372, 388, 396, 407, 413, 440, 444, 458, 581, 582, 584, 611, 611, 614, 621, 626, 713, 725, 744, 759], "ζ = 1/4*": [34, 35, 64, 82, 83, 101, 104, 108, 112, 118, 122, 125, 127, 137, 141, 144, 145, 147, 152, 158, 165, 188, 188, 201, 203, 215, 218, 234, 239, 253, 258, 268, 271, 280, 308, 321, 331, 336, 352, 361, 376, 392, 395, 410, 413, 436, 445, 455, 581, 582, 584, 602, 611, 614, 622, 625, 718, 724, 747, 758], "ζ = 1/2": [62, 62, 64, 64, 107, 107, 109, 109, 114, 114, 119, 119, 123, 123, 142, 142, 155, 155, 158, 158, 169, 169, 199, 199, 211, 211, 217, 217, 244, 244, 264, 264, 275, 275, 314, 314, 334, 334, 356, 356, 385, 385, 403, 403, 425, 425, 450, 450, 582, 582, 588, 588, 612, 612, 623, 623, 723, 723, 754, 754]}}, "density_of_states": {"bin_width_cm-1": 40, "percent_of_modes": [0, 3, 14, 11, 11, 7, 7, 5, 6, 8, 2, 5, 0, 0, 6, 7, 0, 0, 7]}, "mean_frequency_cm-1": 311, "mean_frequency_by_element_cm-1": {"Sr": 130, "Tm": 154, "Sb": 252, "O": 408}, "debye_temperature_of_the_mean_frequency_K": 597, "widest_gap_cm-1": 90, "branch_groups": [{"branches": 48, "range_cm-1": [0, 463], "kinetic_energy_percent": {"O": 51, "Sr": 25, "Tm": 12, "Sb": 12}}, {"branches": 8, "range_cm-1": [553, 638], "kinetic_energy_percent": {"O": 97}}, {"branches": 4, "range_cm-1": [713, 759], "kinetic_energy_percent": {"O": 97}}], "zero_point_energy_meV_per_atom": 57.9, "vibrational_free_energy_meV_per_atom": {"50 K": 58, "100 K": 56, "200 K": 44, "298 K": 24, "600 K": -74, "1000 K": -261}, "vibrational_entropy_J_per_K_mol_atoms": {"50 K": 1.7, "100 K": 6.4, "200 K": 15.7, "298 K": 23.1, "600 K": 38.5, "1000 K": 50.7}, "isochoric_heat_capacity_J_per_K_mol_atoms": {"50 K": 4.0, "100 K": 9.9, "200 K": 16.8, "298 K": 20.1, "600 K": 23.4, "1000 K": 24.4}, "isochoric_specific_heat_at_298_K_J_per_g_K": 0.358, "mean_on_site_force_constant_N_per_m": {"Sr": 105, "Tm": 289, "Sb": 602, "O": 190}, "rms_displacement_along_one_axis_at_298_K_Å": {"Sr": 0.085, "Tm": 0.058, "Sb": 0.051, "O": 0.088}, "rms_displacement_along_one_axis_at_0_K_Å": {"Sr": 0.041, "Tm": 0.028, "Sb": 0.027, "O": 0.059}, "rms_displacement_by_axis_at_298_K_Å": {"Sr": {"a": 0.083, "b": 0.088, "c": 0.083}, "Tm": {"a": 0.058, "b": 0.058, "c": 0.058}, "Sb": {"a": 0.051, "b": 0.051, "c": 0.05}, "O": {"a": 0.086, "b": 0.09, "c": 0.087}}}, "ground_state": {"method": "r²SCAN", "program": "our DFT code", "energy_above_hull_meV_per_atom": 0, "magnetic_order_without_4f_moments": "none"}, "notes_on_the_results": {"notes": ["The optical frequencies at Γ are without the shift of the longitudinal modes, which takes none above the highest.", "The zone's boundary is listed only where a wave doubles the cell. The softest mode there has 37% of its kinetic energy on Sr, 32% on Tm, 16% on Sb and 15% on O.", "The remaining notes are on the crystal's structure and ground state.", "Learned potentials relaxed some other structures of this formula and put them higher, and DFT didn't calculate them, so one may still be lower."]}, "run_times": {"this_property": ["Our DFT code, r²SCAN single point, 37 runs (20 atoms, 32 k-points): 18 to 23 s each on 4 vCPUs (AMD EPYC), summing to 13 min.", "Our DFT code, r²SCAN single point, 108 runs (40 atoms, 16 k-points): 8 to 19 s each on 16 vCPUs (AMD EPYC), summing to 26 min.", "Our DFT code, r²SCAN DFPT permittivity and Born charges with their ground state (20 atoms, 36 k-points, 144-point k-mesh for the field's response in a reduced basis): 2.7 min on 16 vCPUs (AMD EPYC).", "phonopy, phonon spectrum and thermal properties from given force constants (20 atoms): 6 s on 4 vCPUs (AMD EPYC).", "phonopy, phonon density of states from given force constants (20 atoms): 4 s on 4 vCPUs (AMD EPYC).", "phonopy, phonon dispersion from given force constants (20 atoms): 2 s on 4 vCPUs (AMD EPYC).", "Together these used 8.5 vCPU-hours."]}}